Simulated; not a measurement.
{"step": "SiH2Cl2* → SiHCl2* + H*", "covered_by": "Co*, 6 in the cell, or 5.4 a nm²", "face": "CoSi₂(111)", "about": "Part of a network of reactions for the thermal atomic layer deposition of CoSi2 on itself. The slab was cut from the crystal at rev-vdW-DF2's lattice (a = 5.349 Å), and is 10.7 Å thick, with its lowest 50% of atoms held and Si outermost. In rev-vdW-DF2 it had the lowest surface energy of 18 endings of 9 low-index faces that aren't polar, each in its smallest cell, at chemical potentials midway between those of the film's equilibria with its two neighbouring solids. In rev-vdW-DF2's tests of this slab with Cl, CO and an adatom, a finer k-mesh than the energies' moved an energy of adsorption by up to 0.02 eV (1.6%), a wider cell (where the site was the same) by 0.01 eV (1.2%), and more held layers by 0.09 eV (7.5%), where the percentages are of those energies' mean size.", "method": "Plane-wave PAW DFT in our DFT code. rev-vdW-DF2 made the structures and vibrations, from starts that learned potentials proposed, and r²SCAN+rVV10, optB88-vdW and RPBE are single points on those structures. optB88-vdW is close kin to rev-vdW-DF2, so their agreement shows little. RPBE has no dispersion, so it binds large fragments too weakly, to the slab and to each other. A star marks what is adsorbed. Energies are electronic, with no zero-point energy unless they say so. PET-MAD ran with D3 dispersion. The slab is Co36Si72, with its lowest 54 atoms held, in a cell of 1.12 nm² by 30 Å, with a dipole correction. Its k-mesh is 2×2 shifted for structures and 3×3 shifted for energies, which are extrapolated from a Gaussian smearing of 0.2 eV. Each energy had a search for lower electronic states. rev-vdW-DF2's also tested for a magnet, and the other methods have spin only where it found one. But r²SCAN+rVV10, which favours magnets, was tried with spin on this layer in any case. In a bond or a structure the slab's atoms are marked (s) and the layer's (l), and z is from the slab's highest atom under the layer alone. Atoms count as bonded within 1.22 times the sum of their covalent radii plus 0.1 Å, and hollows of different stacking aren't told apart. Wavenumbers are with the slab held still, so by the reduced mass the stretch of a bond to one of its atoms is too low, by up to about half where that atom is much the lighter. The layer is held still too, so the stretch of a heavy atom's bond to one of its light atoms can be several times too low. The layer serves as the surface. Its atoms stay near their places in the lowest arrangement found in which all touch the slab, and none of the slab's moves by over about 1.8 Å. Each energy is taken against that layer alone. Whatever the equation names is added to the whole layer. Whether such a layer would form, or last at a process's temperature, isn't tested here. Each reactant and product is at its lowest found, in a cell of its own with the whole layer. But SiH2Cl2* was sought by landing the free molecule, so a lower form may lie behind a barrier. A path may pass through such a form, and the values still count from the given one.", "the_layer_alone_in_rev-vdW-DF2": {"copies_by_their_bonds": {"Co to 3 Co and 4 Si": 6}}, "search": "The learned potential PET-MAD began 18 scans and 40 guesses with the bonds half made, and refined the lowest. Another search began from a low pose of SiH2Cl2* that DFT had relaxed. DFT tried only the lowest few paths, and a lower one may exist. Moves between sites are taken to be faster than the step.", "known_errors": ["Against 15 barriers of small molecules on Ru, Rh, Ir and NiAl, derived from measurements (three are those of functionals that match molecular beams, one of them RPBE), the mean absolute error was 0.41 eV (46% of the mean size) in rev-vdW-DF2, 0.50 (55%) in r²SCAN+rVV10, 0.35 (39%) in optB88-vdW and 0.16 (18%) in RPBE. On average rev-vdW-DF2 put the 7 from the gas 0.56 eV (77%) too low, the 5 splittings on the surface 0.29 eV (31%) too low and the 3 recombinations 0.28 eV (22%) too high. In rev-vdW-DF2, 29 differences between them of over 0.2 eV (0.87 on average) were 58% off, and 86% had the right sign. So rev-vdW-DF2 missed our pass mark (0.2 eV and 25%, with differences under 50% off and 85% right in sign). RPBE met it. Trends between faces are barely tested. No measured case had a halogen, a precursor or a large ligand, or was on Mo or a silicide.", "That check is of clean faces. Among spectators only two values were checked, water's binding among O on Ru and CO's barrier to burning among O on Rh (with 0.44 of a layer, against the measured 0.5), and the mean absolute error was 0.18 eV (20% of the mean size) in rev-vdW-DF2, 0.33 (37%) in r²SCAN+rVV10, 0.18 (21%) in optB88-vdW and 0.27 (30%) in RPBE. These are too few for a pass.", "A lower arrangement may exist. A fragment that is no step's reactant has seldom had such a start.", "Of 161 random states and tops on covered faces, a search twice as long from another seed found one lower by over 0.1 eV for 29 (18%), by 1.12 eV at most, and only a higher one for 25. It found one for 1 of the 2 that had none.", "In 14 random cases with no spin in the narrower cells, VASP's r²SCAN+rVV10 gave the saddles' heights over their two ends within 0.008 eV of this program's on average (1.0% of their mean size), and 0.04 eV at worst."], "outcome": "The top is a saddle that was converged on DFT's forces, with a negative curvature along its mode. DFT relaxations from its two sides gave the structures before and after it. Those could stop at 0.05 eV/Å, so either may be a shelf and no true minimum.", "top_above_the_reactants_eV": {"covered": {"rev-vdW-DF2": 0.0, "r²SCAN+rVV10": 0.03, "optB88-vdW": -0.01, "RPBE": 0.01, "range": "0.04 eV, of values near zero (0.04 eV without RPBE)"}, "clean": {"rev-vdW-DF2": 0.35, "r²SCAN+rVV10": 0.26, "optB88-vdW": 0.4, "RPBE": 0.36}}, "top_above_the_free_molecule_eV": {"covered": {"rev-vdW-DF2": -2.4, "r²SCAN+rVV10": -2.44, "optB88-vdW": -2.28, "RPBE": -1.39, "range": "1.05 eV, 49% of their mean size (0.16 eV without RPBE)", "signs": "agree"}, "clean": {"rev-vdW-DF2": -0.01, "r²SCAN+rVV10": -0.1, "optB88-vdW": -0.04, "RPBE": 0.55}}, "top_above_the_products_eV": {"covered": {"rev-vdW-DF2": 0.12, "r²SCAN+rVV10": 0.28, "optB88-vdW": -0.05, "RPBE": 0.05, "range": "0.33 eV, 264% of their mean size (0.33 eV without RPBE)"}, "clean": {"rev-vdW-DF2": 1.39, "r²SCAN+rVV10": 1.54, "optB88-vdW": 1.28, "RPBE": 1.13}}, "reaction_energy_eV": {"covered": {"rev-vdW-DF2": -0.12, "r²SCAN+rVV10": -0.25, "optB88-vdW": 0.04, "RPBE": -0.05, "range": "0.29 eV, 252% of their mean size (0.29 eV without RPBE)", "signs": "differ"}, "clean": {"rev-vdW-DF2": -1.04, "r²SCAN+rVV10": -1.28, "optB88-vdW": -0.88, "RPBE": -0.76}}, "rise_of_the_top_from_the_clean_face_eV": {"rev-vdW-DF2": -2.39, "r²SCAN+rVV10": -2.34, "optB88-vdW": -2.24, "RPBE": -1.94, "range": "0.45 eV, 20% of their mean size (0.15 eV without RPBE)", "signs": "agree"}, "rates": {"about": "By transition-state theory, at kT/h over the highest in free energy of the top and the two sides, with no tunnelling, diffusion or count of equivalent paths. Where two fragments meet, a constant is per site, and is to be multiplied by both coverages. The adsorbate's atoms vibrate harmonically on a rigid slab, with imaginary modes and those under 50 cm⁻¹ raised to that, which understates the entropy of what is loosely bound. They leave out the layer's own vibrations and the entropy of its arrangements.", "°C": [200, 300, 400], "forward": {"rev-vdW-DF2_zero_point_change_to_the_top_eV": -0.02, "rev-vdW-DF2_prefactor_over_the_top_at_300_°C_per_s": "5.4e+12", "log10_rate_constant_per_s": {"rev-vdW-DF2": [12.8, 12.8, 12.9], "r²SCAN+rVV10": [12.6, 12.6, 12.7], "optB88-vdW": [12.2, 12.4, 12.5], "RPBE": [12.8, 12.8, 12.8], "range": [0.6, 0.4, 0.4], "range_without_RPBE": [0.6, 0.4, 0.4]}}, "backward": {"rev-vdW-DF2_zero_point_change_to_the_top_eV": -0.03, "rev-vdW-DF2_prefactor_over_the_top_at_300_°C_per_s": "9.0e+12", "log10_rate_constant_per_s": {"rev-vdW-DF2": [11.9, 12.1, 12.3], "r²SCAN+rVV10": [10.2, 10.7, 11.1], "optB88-vdW": [13.0, 13.1, 13.1], "RPBE": [12.6, 12.7, 12.8], "range": [2.8, 2.4, 2.0], "range_without_RPBE": [2.8, 2.4, 2.0]}}, "from_the_gas": {"about": "Of an ideal gas that is trapped at every collision, and then either leaves or takes this step, on 15 sites a nm².", "collisions_per_site_and_s_at_10_Pa": [8000.0, 7300.0, 6700.0], "log10_chance_per_collision": {"rev-vdW-DF2": [0.0, 0.0, 0.0], "r²SCAN+rVV10": [0.0, 0.0, 0.0], "optB88-vdW": [0.0, 0.0, 0.0], "RPBE": [0.0, 0.0, 0.0], "range": [0.0, 0.0, 0.0], "range_without_RPBE": [0.0, 0.0, 0.0]}}}, "in_rev-vdW-DF2": {"apart": {"SiH2Cl2*": "Si to 2 Co and 1 Si; H to 1 Co (×2); Cl to 1 Co", "SiHCl2*": "Cl to 1 Co (×2); Si to 4 Co and 3 Si; H to 1 Co", "H*": "H to 1 Co and 1 Si"}, "along_the_path": {"before": {"eV_against_the_top_on_the_structures_mesh": 0.0, "parting_Si2–H4_Å": 1.87, "bonded": "Si to 2 Co and 1 Si; H to 1 Co (×2); Cl to 1 Co"}, "top": {"eV_against_the_top_on_the_structures_mesh": 0.0, "parting_Si2–H4_Å": 2.17, "bonded": "Si to 2 Co and 1 Si; H to 1 Co (×2); Cl to 1 Co"}, "after": {"eV_against_the_top_on_the_structures_mesh": -0.02, "parting_Si2–H4_Å": 2.59, "bonded": "Si to 2 Co and 1 Si; H to 1 Co (×2); Cl to 1 Co"}}, "at_the_top": {"bonds_to_the_slab_Å": {"Si2–Co(l)": [2.24, 2.32], "Si2–Si(s)": [2.65], "H3–Co(l)": [1.54], "H4–Co(l)": [1.5], "Cl5–Co(l)": [2.31]}, "own_bonds_Å": {"Cl1–Si2": 2.08, "Si2–H3": 1.79, "Si2–Cl5": 2.22}, "bader_charge_e": -0.18, "bader_charges_e": {"Cl1": -0.73, "Si2": 1.72, "H3": -0.35, "H4": -0.17, "Cl5": -0.65}, "work_function_eV": {"the_layer_alone": 4.79, "with_it": 5.28}, "wavenumbers_cm-1": "120i 75 83 104 141 184 214 265 363 399 466 504 774 1776 1910", "structure_Å": "Cl1 0.00 0.00 3.61; Si2 0.01 -1.06 1.82; H3 1.80 -1.18 1.86; H4 -2.15 -0.84 1.82; Cl5 -0.01 -3.16 2.53; Si(s) 0.04 0.49 -0.34; Co(l) -1.69 -0.75 0.39; Co(l) 1.81 -0.71 0.39; Co(l) 0.05 -3.97 0.37"}}, "notes": ["SiH2Cl2* is bound differently on the clean face (no bond to the slab), so the two faces' values are of unlike states.", "On the clean face, the saddle's mode hardly changes the reacting Si–H distance, so it's mainly another motion, such as a turn, a slide or an approach to the slab.", "The two faces' tops are bound in unlike ways, so their difference includes a change of path.", "Where a top lies below the reactants or the products, the barrier is only the rise to the higher of those."], "doubts": ["Some of these results are doubtful; see the notes after them."], "notes_on_the_results": {"doubts": ["SiH2Cl2* has a moment in r²SCAN+rVV10 that differs from rev-vdW-DF2's by over 2 μB, so that energy may include the slab's own magnetism.", "In rev-vdW-DF2 1 of 5 starts of SiH2Cl2* didn't stay as they were. The lowest of those became SiHCl2* + H*, 0.32 eV above the given state, which may be short-lived.", "On PET-MAD 73 of 112 starts of SiH2Cl2* broke up, so it may split as it lands. Its state is only the lowest that stayed whole.", "SiHCl2* has a moment in r²SCAN+rVV10 that differs from rev-vdW-DF2's by over 2 μB, so that energy may include the slab's own magnetism.", "H* has a moment in r²SCAN+rVV10 that differs from rev-vdW-DF2's by over 2 μB, so that energy may include the slab's own magnetism.", "The top has a moment in r²SCAN+rVV10 that differs from rev-vdW-DF2's by over 2 μB, so that energy may include the slab's own magnetism.", "The layer alone has a moment in r²SCAN+rVV10 that differs from rev-vdW-DF2's by over 2 μB, so that energy may include the slab's own magnetism."]}, "run_times": ["a search for a fragment's layers with the learned potential PET-MAD (134 atoms): 1,951 s on 16 vCPUs (AMD EPYC).", "anneals by molecular dynamics, and relaxations with a learned potential, and not DFT (114 atoms): 98 s on one shared H100.", "relaxations with a learned potential, and not DFT (114 atoms): 1 s on one shared H100.", "rev-vdW-DF2 relaxation of a slab in our DFT code, 5 runs (114 atoms): 74 to 277 s each on 16 vCPUs (AMD EPYC).", "rev-vdW-DF2 single point on a slab in our DFT code, with a search for lower electronic states, 4 runs (114 to 119 atoms): 42 to 1,073 s each on 16 vCPUs (AMD EPYC, Intel Xeon).", "a search for a fragment's poses with the learned potential PET-MAD (119 atoms): 1,554 s on 16 vCPUs (Intel Xeon).", "a search for a step's saddles with the learned potential PET-MAD, 2 runs (119 atoms): 799 to 1,828 s each on 16 vCPUs (Intel Xeon).", "rev-vdW-DF2 search for a saddle and its ends in our DFT code, with the learned potential PET-MAD choosing the steps, 2 runs (119 atoms): 621 to 898 s each on 16 vCPUs (AMD EPYC, Intel Xeon).", "r²SCAN+rVV10 single point on a slab in our DFT code, with a search for lower electronic states, 2 runs (114 to 119 atoms): 181 to 414 s each on 16 vCPUs (AMD EPYC, Intel Xeon).", "optB88-vdW single point on a slab in our DFT code, with a search for lower electronic states, 2 runs (114 to 119 atoms): 68 to 183 s each on 16 vCPUs (AMD EPYC, Intel Xeon).", "RPBE single point on a slab in our DFT code, with a search for lower electronic states, 2 runs (114 to 119 atoms): 46 to 51 s each on 16 vCPUs (AMD EPYC).", "r²SCAN+rVV10 single point on a slab in our DFT code, with a search for lower electronic states, 2 runs (114 to 119 atoms): 613 to 644 s each on 32 vCPUs (AMD EPYC, Intel Xeon).", "rev-vdW-DF2 force constants of an adsorbate by finite differences in our DFT code (119 atoms): 1,702 s on 16 vCPUs (Intel Xeon)."]}